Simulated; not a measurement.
{"material": "AlN with Sc on 25% of the cation sites, as a (0001) film at -3% biaxial strain", "series": ["AlN with n Sc on cation sites, in a cell of 48 formula units, as a film at -3% strain: the number n changes", "AlN with 12 Sc on cation sites, in a cell of 48 formula units, as a film: the strain changes"], "method": "Plane-wave PAW DFT in our DFT code, with static nuclei, in a neutral periodic cell of 48 formula units, Al36Sc12N48. Structures were searched with the learned potential PET-MAD, which also proposed the steps, and relaxed on r²SCAN+rVV10's forces at the k-point (¼, ¼, ¼). Values in r²SCAN, PBEsol and LDA are each relaxed again in that functional, on its own lattice, and HSE06's are single points on the r²SCAN+rVV10 structures. Energies, gaps and charges are taken on four k-points that include Γ, after a search for lower electronic states, which also tries spin in the main method, and in the others if the gap is narrow. A gap is between the last filled and the first empty level there, a defect's included. The smooth cutoff is centred at 570 eV, or 510 eV in HSE06. The film is a bulk cell with no surfaces, whose plane is held at this strain from the same composition's stress-free wurtzite phase (positive is tensile). Its height is free. The cations are in one fixed quasi-random arrangement. Coordinations are Hoppe's effective ones, with their weighted bond lengths. The layered structure is the wurtzite's own cell, relaxed with each column's mean buckling held at zero, so it needn't be a minimum. Two cells' levels are lined up by the mean electrostatic potential at their N atoms. There is no vibrational, surface or interface energy.", "known_errors": ["The checks against measurements give mean differences, for r²SCAN+rVV10 unless another method is named. Our marks were set beforehand. A value's is in brackets, and changes between compositions or stresses have to be within 50% of their size, with 80% going the right way.", "The lattice constant a, against AlScN and GaScN films: 0.8% off on 13 values (mark 1%); the changes are 31% off; 9 of 9 go the right way. This met our marks.", "The ratio c/a, against AlScN, AlBN, GaScN and ZnMgO films: 0.9% off on 20 values (mark 1.5%); the changes are 33% off; 12 of 12 go the right way. This met our marks.", "The HSE06 gap, against AlScN, AlBN, AlYN and ZnMgO films: 12% off on 13 values (mark 10%); the changes are 39% off; 7 of 8 go the right way. This missed our marks.", "The dopant's share past which rock salt is lower than wurtzite, against where it first appears in films: 33% off on 4 values (mark 25%). This missed our marks. It's 49% against 35 to 40% in AlScN, 37% against 58% in ZnMgO, and 19% against 30% in AlCrN.", "Other dopants weren't checked, nor the effects of vacancies or strain.", "VASP's r²SCAN+rVV10 differs by 1% on 7 energies (of 339 meV per formula unit on average).", "In undoped crystals, on 33 energies (of 350 meV per formula unit on average), the differences from the RPA are 3% for r²SCAN+rVV10, 5% for r²SCAN, 9% for PBEsol, 6% for LDA and 4% for HSE06.", "A doped cell's stress-free phases are searched twice, the second time harder. So a lower form may remain.", "Another quasi-random arrangement of the dopants changed 36 energies between phases by 5% on average, and 27 meV per formula unit at most."], "energy_over_the_wurtzite_phase_meV_per_formula_unit": {"layered hexagonal (held flat)": {"r²SCAN+rVV10": 529.9, "r²SCAN": 534.5, "PBEsol": 482.7, "LDA": 488.5, "HSE06": 523.6, "methods_agree_on_the_sign": "yes"}}, "lowest_of_these": {"r²SCAN+rVV10": "wurtzite", "r²SCAN": "wurtzite", "PBEsol": "wurtzite", "LDA": "wurtzite", "HSE06": "wurtzite"}, "changes": {"from": "AlN with Sc on 25% of the cation sites, as a (0001) film at 0% biaxial strain", "the layered hexagonal (held flat) phase's energy over the wurtzite phase's, in meV per formula unit": {"r²SCAN+rVV10": 247.7, "r²SCAN": 243.0, "PBEsol": 242.5, "LDA": 252.0, "HSE06": 243.6, "methods_agree_on_the_sign": "yes"}, "the wurtzite phase's gap, in eV": {"r²SCAN+rVV10": 0.12, "r²SCAN": 0.1, "PBEsol": 0.18, "LDA": 0.19, "HSE06": 0.15, "methods_agree_on_the_sign": "yes"}, "the wurtzite phase's last filled and first empty levels, in eV": {"HSE06": [-0.19, -0.03]}}, "phases": {"wurtzite": {"search": "PET-MAD relaxed 17 starts, of which 17 kept this phase, and r²SCAN+rVV10 refined 1.", "r²SCAN+rVV10": {"a_A": 3.124, "c_A": 5.141, "c_over_a": 1.646, "mean_u": 0.3782, "least_and_most_buckling_of_a_column_A": [0.44, 0.71], "volume_per_cation_site_A3": 21.72, "by_element": {"Al": {"coordination": 4.0, "bond_A": 1.878, "bader_charge_e": 2.5}, "Sc": {"coordination": 4.0, "bond_A": 2.045, "bader_charge_e": 1.87}, "N": {"coordination": 3.8, "bond_A": 1.906, "bader_charge_e": -2.34}}, "mean_stress_in_the_plane_GPa": -11.7}, "r²SCAN": {"a_A": 3.127, "c_A": 5.149}, "PBEsol": {"a_A": 3.13, "c_A": 5.143}, "LDA": {"a_A": 3.107, "c_A": 5.098}, "gap_eV": {"r²SCAN+rVV10": 4.05, "r²SCAN": 4.07, "PBEsol": 3.61, "LDA": 3.59, "HSE06": 4.96}}, "layered hexagonal (held flat)": {"r²SCAN+rVV10": {"a_A": 3.124, "c_A": 4.64, "c_over_a": 1.485, "mean_u": 0.5, "least_and_most_buckling_of_a_column_A": [0.0, 0.0], "volume_per_cation_site_A3": 19.6, "by_element": {"Al": {"coordination": 3.1, "bond_A": 1.771, "bader_charge_e": 2.52}, "Sc": {"coordination": 3.9, "bond_A": 1.982, "bader_charge_e": 1.84}, "N": {"coordination": 3.1, "bond_A": 1.803, "bader_charge_e": -2.35}}, "mean_stress_in_the_plane_GPa": -50.8}, "r²SCAN": {"a_A": 3.127, "c_A": 4.677}, "PBEsol": {"a_A": 3.13, "c_A": 4.603}, "LDA": {"a_A": 3.107, "c_A": 4.538}, "gap_eV": {"r²SCAN+rVV10": 2.2, "r²SCAN": 2.27, "PBEsol": 1.7, "LDA": 1.61, "HSE06": 2.95}, "last_filled_and_first_empty_levels'_shifts_from_the_wurtzite_phase_eV": {"HSE06": [1.57, -0.43]}}}, "r²SCAN+rVV10_structure_of_the_wurtzite_phase": {"cell_A": [[9.371, 0.0, 0.0], [0.0, 10.82, 0.0], [0.0, 0.0, 10.282]], "fractional_positions": {"Al": "0.9995 0.0037 0.9977; 0.1610 0.2519 0.0023; 0.9985 0.1638 0.2491; 0.1622 0.4138 0.2468; 0.9935 0.0017 0.5012; 0.1542 0.2535 0.4987; 0.9950 0.1681 0.7502; 0.1576 0.4153 0.7527; 0.9983 0.4984 0.9962; 0.0012 0.6696 0.2530; 0.1582 0.9206 0.2580; 0.9948 0.4992 0.5037; 0.1566 0.7522 0.5022; 0.9921 0.6648 0.7461; 0.1587 0.9180 0.7453; 0.3290 0.1736 0.2604; 0.5035 0.4114 0.2550; 0.5079 0.2495 0.4956; 0.3313 0.4962 0.0060; 0.5031 0.7484 0.9955; 0.5059 0.9214 0.2577; 0.5089 0.7505 0.5058; 0.5055 0.9142 0.7444; 0.8358 0.2489 0.9965; 0.6706 0.1620 0.2585; 0.6743 0.9976 0.5014; 0.8340 0.2492 0.5042; 0.6738 0.1635 0.7439; 0.8370 0.4162 0.7505; 0.6683 0.5028 0.9971; 0.8364 0.7481 0.9957; 0.8389 0.9187 0.2519; 0.6743 0.5014 0.5059; 0.8343 0.7505 0.5024; 0.6756 0.6702 0.7510; 0.8386 0.9157 0.7468", "Sc": "0.1543 0.7499 0.9988; 0.3314 0.9976 0.0096; 0.5054 0.2534 0.0084; 0.3331 0.9975 0.4862; 0.3285 0.1640 0.7422; 0.5052 0.4155 0.7468; 0.3345 0.6707 0.2474; 0.3283 0.4957 0.4919; 0.3311 0.6700 0.7473; 0.6735 0.9955 0.9971; 0.8368 0.4136 0.2486; 0.6696 0.6718 0.2464", "N": "0.0007 0.0024 0.1852; 0.1619 0.2485 0.1889; 0.9952 0.1646 0.4357; 0.1449 0.4125 0.4288; 0.9974 0.0055 0.6859; 0.1481 0.2562 0.6826; 0.9996 0.1684 0.9369; 0.1643 0.4161 0.9401; 0.0119 0.5099 0.1798; 0.1568 0.7604 0.1984; 0.9960 0.6631 0.4394; 0.1462 0.9127 0.4389; 0.9988 0.5005 0.6891; 0.1475 0.7554 0.6872; 0.9847 0.6554 0.9276; 0.1567 0.9246 0.9281; 0.3316 0.0035 0.2217; 0.5027 0.2442 0.2106; 0.3288 0.1857 0.4452; 0.5180 0.4145 0.4397; 0.3326 0.9827 0.6882; 0.5133 0.2399 0.6779; 0.3245 0.1735 0.9439; 0.5000 0.4286 0.9449; 0.3342 0.4843 0.1945; 0.5014 0.7689 0.1765; 0.3332 0.6822 0.4533; 0.5194 0.9096 0.4388; 0.3192 0.4918 0.6893; 0.5166 0.7516 0.6874; 0.3386 0.6606 0.9535; 0.4994 0.9068 0.9262; 0.6704 0.9999 0.2005; 0.8322 0.2361 0.1816; 0.6725 0.1629 0.4425; 0.8330 0.4142 0.4506; 0.6725 0.9979 0.6886; 0.8340 0.2514 0.6889; 0.6779 0.1705 0.9260; 0.8329 0.4146 0.9403; 0.6570 0.4951 0.1798; 0.8483 0.7581 0.1808; 0.6704 0.6647 0.4480; 0.8355 0.9142 0.4385; 0.6828 0.5083 0.6896; 0.8350 0.7531 0.6864; 0.6700 0.6681 0.9397; 0.8497 0.9088 0.9307"}}, "run_times": ["one phase's search with PET-MAD, and its r²SCAN+rVV10 relaxations in our DFT code (96 atoms): 156 s on 4 vCPUs (AMD EPYC).", "one phase's search with PET-MAD, and its r²SCAN+rVV10 relaxations in our DFT code (96 atoms): 131 s on 8 vCPUs (AMD EPYC).", "one phase's r²SCAN+rVV10 relaxations in our DFT code as a clamped film, with starts and steps from PET-MAD (96 atoms): 177 s on 4 vCPUs (AMD EPYC).", "one route's r²SCAN+rVV10 relaxations and elastic bands in our DFT code, with starts and steps from PET-MAD (96 atoms): 604 s on 8 vCPUs (AMD EPYC).", "r²SCAN+rVV10 single points in our DFT code, with a search for lower electronic states and Bader charges (96 atoms): 250 s on 16 vCPUs (AMD EPYC).", "the phases, bands and saddle relaxed again in r²SCAN, in our DFT code, with steps from PET-MAD (96 atoms): 519 s on 8 vCPUs (AMD EPYC).", "r²SCAN single points in our DFT code, with a search for lower electronic states (96 atoms): 87 s on 16 vCPUs (AMD EPYC).", "the phases, bands and saddle relaxed again in PBEsol, in our DFT code, with steps from PET-MAD (96 atoms): 473 s on 8 vCPUs (AMD EPYC).", "PBEsol single points in our DFT code, with a search for lower electronic states (96 atoms): 25 s on 16 vCPUs (AMD EPYC).", "the phases, bands and saddle relaxed again in LDA, in our DFT code, with steps from PET-MAD (96 atoms): 649 s on 8 vCPUs (AMD EPYC).", "LDA single points in our DFT code, with a search for lower electronic states (96 atoms): 22 s on 16 vCPUs (AMD EPYC).", "HSE06 single points in our DFT code, with a search for lower electronic states (96 atoms): 26 s on one H100."]}